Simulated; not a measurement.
{"formula": "Pd8Sn2Bi", "space_group": "C2/m", "property": "plasma frequency and Fermi velocity", "method": {"name": "r²SCAN", "program": "The DFT code and BoltzTraP2 26.3.1", "known_error": "In our tests on 28 metals, its plasma frequencies missed the measured ones by 13% in the median and were mostly too high, most of all in the magnets Fe and FeSn, at 1.7 and 2.6 times the measured."}, "notes": ["BoltzTraP2 interpolated the bands from 2577 irreducible k-points. The sums over the Fermi surface are at 300 K, without spin–orbit coupling. The plasma frequency is Drude's, unscreened. All electrons are taken to have one mean free path λ, which isn't calculated. Correlations that make electrons heavier are left out."], "values": {"plasma_frequency_eV": 4.95, "rms_fermi_velocity_1e5_m_per_s": 6.24, "resistivity_times_mean_free_path_1e-16_ohm_m2": 13.3, "lowest_plasma_frequency_eV": 4.49, "highest_plasma_frequency_eV": 5.25, "resistivity_times_mean_free_path_along_best_axis_1e-16_ohm_m2": 12.3, "resistivity_times_mean_free_path_along_worst_axis_1e-16_ohm_m2": 16.2}, "structure": {"cell": {"a": 14.806, "b": 4.097, "c": 6.474, "beta": 107.85}, "sites": [["Pd", "4i", 0.0925, 0, 0.4666], ["Pd", "4i", 0.1751, 0, 0.9288], ["Pd", "4i", 0.3352, 0, 0.7608], ["Pd", "4i", 0.4669, 0, 0.2676], ["Sn", "4i", 0.296, 0, 0.3298], ["Bi", "2a", 0, 0, 0]], "relaxed_in": "r²SCAN", "starting_structure": "a calculated one from the Alexandria database"}, "ground_state": {"method": "r²SCAN", "program": "dft", "energy_above_hull_meV_per_atom": 50, "magnetic_order": "none"}, "notes_on_the_results": {"notes": ["The plasma frequency is 5.25 eV at 3° from the normal to the ab plane, 5.06 along b and 4.49 at 3° from a, with a root mean square of 4.95. On their own k-mesh, these sums have 0.41 states per eV and atom at the Fermi level.", "The resistivity times λ is 12.3 × 10⁻¹⁶ Ω m² normal to the ab plane, 12.3 along b and 16.2 along a, with a harmonic mean of 13.3."]}, "run_times": {"this_property": ["r²SCAN single point with band energies, 9 runs (11 atoms, 240 k-points): from 14 s (bands at 121 k-points) to 64 s (bands at 320 k-points) on 16 vCPUs, summing to 5.2 min.", "BoltzTraP2, band interpolation and Boltzmann transport, 4 runs (11 atoms, 5 bands): from 8 s (121 irreducible k-points) to 31 s (2,577 irreducible k-points) on 4 vCPUs (Intel Xeon), summing to 62 s.", "Together these used 88 vCPU-minutes."]}}